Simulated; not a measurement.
{"formula": "LaCo2B2C", "space_group": "I4/mmm", "property": "magnetic ground state among collinear orders", "method": {"name": "r²SCAN", "program": "dft", "known_error": "On metals of V to Ni other than oxides and halides in our tests, it told rightly whether a magnet has a net moment or is an antiferromagnet in 82 of 96, made strong magnets' net moments 14% too large on average, and gave moments to 13 of 22 that have no magnetic order. Its competing phases and elements may have used any of our builds. Put on one zero, their energies agreed within 0.13 meV per atom in nine of ten, but about one magnetic run in fifty ended in another state."}, "notes": ["The moments are spins alone, and a site's is that within a sphere whose radius is about 0.4 of its atom's shortest bond.", "r²SCAN puts the magnetic metals Cr, Fe and Co too low in energy beside many of their compounds, so one that has been made can seem unstable, most of all where that element is among its competing phases.", "Plain r²SCAN's moments in the antiferromagnetic metals that we tested were about right where the measured ones are large, but 1 to 2 μB too high where those are about 2 μB or less. Plain r²SCAN also gives moments, small or large, to many metals that have no magnetic order."], "caution": "Some of these results are doubtful; see the notes after them.", "structure": {"cell": {"a": 3.698, "c": 10.302}, "sites": [["La", "2a", 0, 0, 0], ["Co", "4d", 0, 0.5, 0.25], ["B", "4e", 0, 0, 0.354], ["C", "2b", 0, 0, 0.5]], "relaxed_in": "r²SCAN", "starting_structure": "a calculated one from the Alexandria database"}, "values": {"magnetic_order": "antiferromagnetic", "kind_of_order_is_decided_in_this_method": true, "net_moment_μB_per_formula_unit": 0.0, "site_moments_μB": {"Co": [1.21, -1.21], "B": [0.05, -0.05]}, "list_of_orders": [{"order": "the ground state's order (spins opposed in none of the Co–Co pairs at 2.62 Å and all at 5.15 Å)", "energy_meV_per_magnetic_atom": -62}, {"order": "spins opposed in half of the Co–Co pairs at 2.62 Å and none at 5.15 Å (0.8 μB on Co)", "energy_meV_per_magnetic_atom": -9.4}, {"order": "spins opposed in half of the Co–Co pairs at 2.62 Å and all at 5.15 Å (0.7 μB on Co)", "energy_meV_per_magnetic_atom": -2.8}, {"order": "parallel spins (0.5 μB on Co)", "energy_meV_per_magnetic_atom": 0}]}, "ground_state": {"method": "r²SCAN", "program": "dft", "energy_above_hull_meV_per_atom": 111}, "notes_on_the_results": {"notes": ["By their coarse meshes of k-points, the list's energies can be several meV off.", "Spins are parallel out to 3.70 Å, and opposed in all of the Co–Co pairs at 5.15 Å and in none at 5.23 Å. The spins form alternating (001) layers, 5.2 Å apart.", "This is the lowest state found from 17 collinear starts. The list's distances and energies, per Co, are from rougher runs with fewer k-points, on one structure close to the final one. With the two compared states relaxed and with the full k-points, this state lies 43 meV per Co below parallel spins."]}}